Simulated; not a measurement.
{"formula": "GeSi", "space_group": "F-43m", "property": "a dopant's or impurity's charge states, levels and formation energy", "of": {"defect": "interstitial W"}, "series": ["Guests between the atoms in GeSi (F-43m)", "W between the atoms in different crystals"], "results": {"r²SCAN": {"method": {"name": "r²SCAN supercell at one k-point, searched from several starting structures in PBEsol, corrected for its size, and set against HSE06's band edges, with the energies of the states that are stable or nearly so from a larger supercell of 128 atoms at four k-points", "program": "VASP 6.6.1 for the supercells and the alignment of the band edges, and our DFT code for the host's permittivities, gap in HSE06 and competing phases, with our own scripts for the search, the relaxations and the size correction", "known_error": "As it's run here, against 10 measured levels of interstitials (all in Si or Ge), this method was 0.08 eV off on average, or 7% of the gap (18% at worst), where guessing mid-gap is 27% off. Any that it didn't find in the gap (2) count as at its edge. That passed our mark. As it's run here, against 33 measured levels of 4d and 5d metals on a site (21 in Si or Ge), this method was 0.18 eV off on average, or 14% of the gap (35% at worst), and mostly too high, where guessing mid-gap is 26% off. Any that it didn't find in the gap (5) count as at its edge. That passed our mark. The tests of the method as it's run here weren't blind: the calculation, and our rules for which values count, were refined after results on those cases had been seen, though nothing was fitted to them. Formation energies were checked only for 8 interstitial 3d metals in Si, and were 0.43 eV (16%) from measured ones on average, and mostly too low.", "formation_energies": "They are VASP's, all lowered by 0.06 eV, which is our DFT code's difference from it on single points at a charge of 0, each with its own elements. That is because VASP's PAW files here are lighter."}, "values": {"host_band_gap_in_HSE06_eV": 1.09, "stable_charges": [1, 0], "transition_levels": [{"charges": "+1/0", "above_valence_band_eV": 0.33, "below_conduction_band_eV": 0.76}], "formation_energy_with_fermi_level_at_valence_band_top_eV": {"+3": 5.28, "+2": 4.79, "+1": 4.48, "0": 4.81, "-1": 6.25}, "formation_energy_with_fermi_level_in_mid_gap_eV": 4.81, "growth_for_these_energies": {"favours_the_defect": "most", "chemical_potentials_from_elements_at_0_K_eV": {"W": -0.93}, "in_equilibrium_with": ["the phases into which the crystal would decompose, in its place", "elemental Si", "solid WSi₂ from the Materials Project"]}, "unpaired_electrons": {"+1": 1, "0": 0}, "capture_of_a_carrier": {"check_of_the_relaxation_energy": {"method": "r²SCAN in VASP, on its own structures, corrected for each cell's size", "in_the_first_supercell_at_one_k_point_eV": 0.1, "in_128_atoms_with_four_k_points_eV": 0.08}, "charge_before": 1, "captures": "electron", "zero_phonon_line_eV": 0.77, "relaxation_energy_eV": 0.1, "mean_phonon_energy_meV": 31, "huang_rhys_factor": 3.1, "classical_barrier_to_nonradiative_capture_eV": 1.17, "emission_peak_if_radiative_eV": 0.67, "emission_width_at_300_K_eV": 0.18}}, "bader_charges": {"method": "Bader's partition of r²SCAN's density in our DFT code, on VASP's structures and spins, in units of e. They are usually much smaller than formal charges.", "by_the_cell's_charge": {"+1": {"guest": 0.12, "nearest_neighbours": [{"element": "Ge", "count": 6, "mean_charge": -0.41, "in_the_perfect_crystal": -0.34}, {"element": "Si", "count": 4, "mean_charge": 0.27, "in_the_perfect_crystal": 0.34}]}, "0": {"guest": 0.02, "nearest_neighbours": [{"element": "Ge", "count": 6, "mean_charge": -0.44, "in_the_perfect_crystal": -0.34}, {"element": "Si", "count": 4, "mean_charge": 0.3, "in_the_perfect_crystal": 0.34}]}}}, "second_code": {"method": "Our DFT code repeated the stable states in r²SCAN as single points on VASP's structures and spins, with its own PAW files and its own energies of the elements. It then searched each for a lower electronic state, with the spin free and the atoms held. The structures, the band edges, any change in a larger supercell and any hydrogen-like estimate are taken from the first calculation, so those aren't checked.", "levels_above_valence_band": {"(+1/0)": {"VASP_eV": 0.33, "dft_eV": 0.33, "difference_as_percent_of_the_gap": 0.2}}, "formation_energy_from_the_elements_in_mid_gap": {"VASP_eV": 3.94, "dft_eV": 3.88, "difference_as_percent": -1.5}, "search_by_charge": {"+1": "It found no state more than 0.05 eV lower.", "0": "It found no state more than 0.05 eV lower."}}}, "HSE06": {"method": {"name": "HSE06 supercell at one k-point, with the atoms relaxed from where r²SCAN left them after a search in PBEsol, and corrected for its size, with r²SCAN's changes of energy in a larger supercell of 128 atoms at four k-points", "program": "Our DFT code, after the semilocal runs in VASP 6.6.1, with our own scripts for the search, the relaxations and the size correction", "known_error": "As it's run here, against 9 measured levels of interstitials (all in Si or Ge), this method was 0.13 eV off on average, or 12% of the gap (28% at worst), where guessing mid-gap is 26% off. Any that it didn't find in the gap (2) count as at its edge. That missed our pass mark, since it lacked over a fifth of the levels. It gave no value for 1 more. As it's run here, against 33 measured levels of 4d and 5d metals on a site (21 in Si or Ge), this method was 0.12 eV off on average, or 10% of the gap (32% at worst), and mostly too high, where guessing mid-gap is 26% off. Any that it didn't find in the gap (6) count as at its edge. That passed our mark. The tests of the method as it's run here weren't blind: the calculation, and our rules for which values count, were refined after results on those cases had been seen, though nothing was fitted to them."}, "values": {"host_band_gap_eV": 1.09, "stable_charges": [1, 0], "further_charges_may_be_stable": true, "transition_levels": [{"charges": "+1/0", "above_valence_band_eV": 0.31, "below_conduction_band_eV": 0.78}], "capture_of_a_carrier": {"check_of_the_relaxation_energy": {"method": "r²SCAN in VASP, on its own structures, corrected for each cell's size", "in_the_first_supercell_at_one_k_point_eV": 0.1, "in_128_atoms_with_four_k_points_eV": 0.08}, "charge_before": 1, "captures": "electron", "zero_phonon_line_eV": 0.78, "relaxation_energy_eV": 0.1, "mean_phonon_energy_meV": 31, "huang_rhys_factor": 3.2, "classical_barrier_to_nonradiative_capture_eV": 1.2, "emission_peak_if_radiative_eV": 0.68, "emission_width_at_300_K_eV": 0.18}}}, "DD-RSH-CAM": {"method": {"name": "DD-RSH-CAM supercell at one k-point, with the atoms relaxed from where r²SCAN left them after a search in PBEsol, and corrected for its size, with r²SCAN's changes of energy in a larger supercell of 128 atoms at four k-points", "program": "Our DFT code, after the semilocal runs in VASP 6.6.1, with our own scripts for the search, the relaxations and the size correction", "known_error": "As it's run here, against 9 measured levels of interstitials (all in Si or Ge), this method was 0.23 eV off on average, or 20% of the gap (54% at worst), and mostly too high, where guessing mid-gap is 26% off. Any that it didn't find in the gap (2) count as at its edge. That missed our pass mark, since it lacked over a fifth of the levels. It gave no value for 1 more. As it's run here, against 31 measured levels of 4d and 5d metals on a site (21 in Si or Ge), this method was 0.17 eV off on average, or 13% of the gap (32% at worst), and mostly too high, where guessing mid-gap is 25% off. Any that it didn't find in the gap (6) count as at its edge. That passed our mark. It gave no value for 2 more. The tests of the method as it's run here weren't blind: the calculation, and our rules for which values count, were refined after results on those cases had been seen, though nothing was fitted to them."}, "values": {"host_band_gap_eV": 1.01, "stable_charges": [1, 0], "transition_levels": [{"charges": "+1/0", "above_valence_band_eV": 0.27, "below_conduction_band_eV": 0.74}], "capture_of_a_carrier": {"check_of_the_relaxation_energy": {"method": "r²SCAN in VASP, on its own structures, corrected for each cell's size", "in_the_first_supercell_at_one_k_point_eV": 0.1, "in_128_atoms_with_four_k_points_eV": 0.08}, "charge_before": 1, "captures": "electron", "zero_phonon_line_eV": 0.74, "relaxation_energy_eV": 0.09, "mean_phonon_energy_meV": 31, "huang_rhys_factor": 3.0, "classical_barrier_to_nonradiative_capture_eV": 1.15, "emission_peak_if_radiative_eV": 0.65, "emission_width_at_300_K_eV": 0.17}}}}, "agreement": "The functionals r²SCAN, HSE06 and DD-RSH-CAM agree that this defect can turn positive (a donor level), and that it is stable at a charge of +1 and 0. A level counts here however deep it is, and needn't dope the crystal. Further charges may be stable in HSE06. The one level that can be compared is (+1/0): r²SCAN, HSE06 and DD-RSH-CAM put it 30%, 28% and 27% of the way up their gaps, and differ by 3% of the gap. These results aren't independent: the hybrids start from r²SCAN's structures and spins, or from each other's, and try no other charge, and r²SCAN takes HSE06's band edges. At a charge of +2 their spins differ, with a net moment of 2 μB in r²SCAN, 0 μB in HSE06 and 0 μB in DD-RSH-CAM.", "formation_energy_from_the_elements_in_mid_gap": {"about": "The guest comes from its element at 0 K, and any atom that it replaces returns to its own, so no compound limits their chemical potentials. The Fermi level is in the middle of HSE06's gap, and each method has its own lowest charge there. The elements have r²SCAN's structures and magnetic orders in each method, but for weak moments and moves worth under 0.05 eV, and any change that r²SCAN found in a larger supercell is added in each. Unless it's noted otherwise, the r²SCAN and rev-vdW-DF2 values are VASP's, shifted by our DFT code's difference from it on single points in r²SCAN. The HSE06 value comes from the same code and supercells as its levels, with no dispersion forces. The rev-vdW-DF2 value comes from single points in VASP on r²SCAN's structures and spins, at each charge within 0.5 eV of the lowest in r²SCAN. HSE06's and rev-vdW-DF2's formation energies haven't been checked against measurements. HSE06's value rests on elemental W, and a hybrid is poorly suited to a metal with partly filled d bands.", "r²SCAN": {"program": "VASP, shifted towards our DFT code", "charge": 0, "energy_eV": 3.88}, "HSE06": {"program": "our DFT code", "charge": 0, "energy_eV": 3.99, "by_charge_with_fermi_level_at_valence_band_top_eV": {"+1": 3.68, "0": 3.99}}, "rev-vdW-DF2": {"program": "VASP, shifted towards our DFT code", "charge": 0, "energy_eV": 3.83}, "agreement": {"on_the_sign": "they agree", "spread_eV": 0.16, "spread_as_percent_of_the_mean_size": 4}}, "explaining_quantities": {"about": "These are for the first supercell, and the charges that came out stable, except those whose energy is only an estimate. Each functional relaxes from the last one's structure, and stops once it's predicted to gain under 8 meV more (16 in r²SCAN, after its first step), so distances may be a few hundredths of an Å off its own minimum, or still the last one's. One k-point can split bonds that should be equal, by as much as 6% for a soft centre in a narrow gap, and so a splitting of that size doesn't show a real distortion. A guest's move off its site may be false too. Orbitals are Kohn–Sham ones at the supercell's one k-point, which misses the band edges, and count from that functional's own valence-band top with no correction for the cell's charge, so they aren't transition levels. The nearest atoms needn't all be bonded.", "host_band_edges_on_r²SCAN's_structure_with_the_mean_potentials_aligned": {"r²SCAN": {"valence_band_top_eV": 0.0, "conduction_band_bottom_eV": 0.78}, "HSE06": {"valence_band_top_eV": -0.21, "conduction_band_bottom_eV": 0.89}}, "host_static_permittivity_in_r²SCAN_principal_values": [13.0, 13.0, 13.0], "r²SCAN": {"moments_and_shares": "within VASP's atomic spheres", "by_charge": {"+1": {"no_atom_moved_in_this_functional": true, "nearest_atoms_Å": {"Si": [2.41, 2.42, 2.51, 2.52], "Ge": [2.79, 2.82, 2.82, 2.82, 2.83, 2.86]}, "largest_move_of_a_host_atom_Å": 0.12, "the_cell's_moment_μB": 1, "moment_on_the_guest_μB": 0.38, "highest_filled_orbital": {"eV": 0.08, "percent_on_the_guest": 32}, "lowest_empty_orbital": {"eV": 0.44, "percent_on_the_guest": 42}}, "0": {"nearest_atoms_Å": {"Si": [2.41, 2.42, 2.48, 2.48], "Ge": [2.81, 2.82, 2.82, 2.82, 2.83, 2.86]}, "largest_move_of_a_host_atom_Å": 0.07, "the_cell's_moment_μB": 0, "highest_filled_orbital": {"eV": 0.24, "percent_on_the_guest": 39}, "lowest_empty_orbital": {"eV": 1.1, "percent_on_the_guest": 34}}}}, "HSE06": {"moments_and_shares": "Hirshfeld's and Voronoi's, in our DFT code", "by_charge": {"+2": {"is_settled": false, "nearest_atoms_Å": {"Si": [2.41, 2.42, 2.52, 2.52], "Ge": [2.7, 2.86, 2.86, 2.86, 2.86, 2.92]}, "largest_move_of_a_host_atom_Å": 0.2, "the_cell's_moment_μB": 0, "highest_filled_orbital": {"eV": -0.18, "percent_on_the_guest": 22}, "lowest_empty_orbital": {"eV": 0.66, "percent_on_the_guest": 22}}, "+1": {"nearest_atoms_Å": {"Si": [2.4, 2.41, 2.51, 2.52], "Ge": [2.79, 2.83, 2.83, 2.83, 2.84, 2.85]}, "largest_move_of_a_host_atom_Å": 0.12, "the_cell's_moment_μB": 1, "moment_on_the_guest_μB": 0.39, "highest_filled_orbital": {"eV": 0.06, "percent_on_the_guest": 18}, "lowest_empty_orbital": {"eV": 0.82, "percent_on_the_guest": 24}}, "0": {"no_atom_moved_in_this_functional": true, "nearest_atoms_Å": {"Si": [2.41, 2.42, 2.48, 2.48], "Ge": [2.81, 2.82, 2.82, 2.82, 2.83, 2.86]}, "largest_move_of_a_host_atom_Å": 0.07, "the_cell's_moment_μB": 0, "highest_filled_orbital": {"eV": 0.25, "percent_on_the_guest": 22}, "lowest_empty_orbital": {"eV": 1.48, "percent_on_the_guest": 10}}}}, "DD-RSH-CAM": {"moments_and_shares": "Hirshfeld's and Voronoi's, in our DFT code", "by_charge": {"+1": {"nearest_atoms_Å": {"Si": [2.4, 2.41, 2.51, 2.52], "Ge": [2.79, 2.83, 2.83, 2.83, 2.83, 2.85]}, "largest_move_of_a_host_atom_Å": 0.12, "the_cell's_moment_μB": 1, "moment_on_the_guest_μB": 0.38, "highest_filled_orbital": {"eV": 0.04, "percent_on_the_guest": 17}, "lowest_empty_orbital": {"eV": 0.77, "percent_on_the_guest": 22}}, "0": {"nearest_atoms_Å": {"Si": [2.41, 2.43, 2.48, 2.49], "Ge": [2.81, 2.81, 2.81, 2.81, 2.82, 2.85]}, "largest_move_of_a_host_atom_Å": 0.07, "the_cell's_moment_μB": 0, "highest_filled_orbital": {"eV": 0.21, "percent_on_the_guest": 21}, "lowest_empty_orbital": {"eV": 1.38, "percent_on_the_guest": 10}}}}}, "structure": {"host": {"relaxed_in": "r²SCAN", "relaxed_by": "our DFT code", "cell": {"a": 5.547}, "sites": [["Ge", "4a", 0, 0, 0], ["Si", "4c", 0.25, 0.25, 0.25]], "starting_structure": "a calculated one from the Materials Project"}, "defect_in_r²SCAN": {"supercell_vectors_Å": [[-8.32, 0.0, 8.32], [0.0, 8.32, 8.32], [-8.32, 8.32, 0.0]], "the_16_nearest_atoms_from_the_guest_by_charge_Å": {"+1": [["Si", 1.38, -1.42, 1.38], ["Si", -1.38, -1.42, -1.38], ["Si", 1.47, 1.41, -1.46], ["Si", -1.47, 1.42, 1.47], ["Ge", 0.0, 2.79, 0.01], ["Ge", -2.82, 0.0, 0.04], ["Ge", -0.05, 0.01, 2.82], ["Ge", 2.82, 0.0, -0.04], ["Ge", 0.05, 0.0, -2.83], ["Ge", 0.0, -2.86, 0.0], ["Si", -4.15, 1.4, -1.39], ["Si", 1.4, 4.15, 1.39], ["Si", -1.39, 4.15, -1.39], ["Si", 1.39, 1.4, 4.15], ["Si", 4.15, 1.4, 1.39], ["Si", -1.39, 1.39, -4.15]], "0": [["Si", 1.39, -1.39, 1.39], ["Si", -1.4, -1.39, -1.41], ["Si", -1.42, 1.45, 1.42], ["Si", 1.42, 1.45, -1.42], ["Ge", 0.0, -2.81, -0.01], ["Ge", 2.82, 0.01, -0.02], ["Ge", -2.82, 0.0, 0.02], ["Ge", -0.03, 0.01, 2.82], ["Ge", 0.02, 0.0, -2.83], ["Ge", 0.01, 2.86, 0.0], ["Si", -1.4, -4.14, 1.39], ["Si", 1.4, -4.14, -1.4], ["Si", 4.15, -1.37, -1.41], ["Si", -4.16, -1.37, 1.41], ["Si", -1.41, -1.37, 4.16], ["Si", 1.41, -1.37, -4.16]]}}}, "notes": {"on all the methods": ["Charges from +4 to −2 were calculated, in a supercell of 54 atoms whose images lie 11.8 Å apart. There, at one mean-value k-point, away from Γ, VASP relaxed 78 defect structures with PBEsol, and then, with r²SCAN, the best at each charge that the defect held. A relaxation stops, often at its first step in the second functional, once it is predicted to gain under 4 meV more in the first or 8 meV in the second (16 after its first step), and that gain is counted. One that runs out of steps may have up to 50 meV left. The size correction (after Kumagai and Oba) uses a static permittivity of 13.0. Of the structures in PBEsol, 48 began from random places, at charges of +2, +1, 0 and −1. Where PBEsol left other forms near the best there, the lowest few were relaxed in r²SCAN too. That stage found no clearly lower state that is counted.", "Only its likeliest places and some random ones were calculated, so a lower one may have been missed.", "A guest that takes a host atom's site, and leaves that atom between the others, can count as this defect too, but the search often misses such forms. The values aren't compared with those of the two as separate defects, which may cost less.", "Only the nearest neighbours are listed, so longer bonds may be left out.", "Every value leaves out spin–orbit coupling, which in r²SCAN narrows the host's gap by 0.06 eV (7%). It is strong in the 5d shell of W, so any level or spin that involves that shell is less sure.", "The host was relaxed with its symmetry kept. On a coarser k-mesh that both codes took, VASP's gap with the supercell's PAW files differs from our DFT code's in HSE06 by +0.009 eV (+0.9%), and in DD-RSH-CAM by +0.058 eV (+5.8%). The conduction-band bottom is set by our DFT code's gap, so depths below it from VASP's cells would change by as much against VASP's own.", "DD-RSH-CAM's share of exact exchange comes from the electronic permittivity in r²SCAN, and wasn't made self-consistent. Fitted to the screening in the random-phase approximation on r²SCAN's bands, its inverse range is 1.22 Å⁻¹.", "The search can still miss a lower structure. In 91 settled defects of a random sample, twelve further random starting structures at each charge that they held lowered the least energy at some Fermi level by over 0.1 eV in 11, in r²SCAN's first supercell. The median of those falls was 0.4 eV (17% of the gap), and the largest 1.9 eV. Counting unstable charges too, 27 of 424 states fell by over 0.1 eV. This record's values include no such further random structures.", "To scale any error here, 0.1 eV is 9.1% of this crystal's gap in HSE06. The tests and other runs of ours that the methods' notes cite mostly used earlier builds of the programs."], "on r²SCAN": ["Aligned by the mean electrostatic potential, HSE06's valence-band top lies 0.21 eV below r²SCAN's, and its conduction-band bottom 0.11 eV above r²SCAN's, whose gap is 0.78 eV with the supercell's settings. Unless it is said below, a deep level stays put while those edges move, so its depth changes by that edge's shift.", "With r²SCAN, VASP also relaxed the states that are stable or nearly so in a larger supercell, of 128 atoms whose images lie 15.7 Å apart, and corrected them likewise. That changed their energies by +0.14 eV at +1 and +0.04 eV at 0. In that cell they and the perfect crystal were last relaxed with four k-points in place of one, which by itself changed their energies by up to 0.08 eV. The results include those changes, while the structures and the relaxation that follows a capture are the first cell's. Any other charge takes the change of the nearest one that was repeated. Counting from the valence-band top, the first cell alone gave (+1/0) at 0.43 eV.", "No negative state was found to be stable in the gap (though the crossing (0/−1) lies only 0.35 eV inside the conduction band).", "At a charge of +1, with one unpaired electron and 51% of the atoms' spin on one W, it has 4 Si at 2.41 to 2.52 Å and 6 Ge at 2.79 to 2.86 Å. At a charge of 0, it has 4 Si at 2.41 to 2.48 Å and 6 Ge at 2.81 to 2.86 Å.", "These energies put the crystal 14 meV per atom above its competing phases of other formulas, which is within the functional's error, so it is taken as level with them, which narrows the chemical potentials' range or fixes them. From its element at 0 K, whatever else that would form, it costs 0.93 eV less.", "At a charge of +1 the defect can capture an electron from the conduction-band bottom, which frees 0.77 eV. The atoms then move, by 1.5 amu^½ Å in mass-weighted distance, and give 0.10 eV to phonons, so the emission peaks at 0.67 eV. By the forces that set off that motion, the phonons' mean energy is 31 meV, and so the Huang–Rhys factor is 3.1. That makes the band 0.13 eV wide at half its height in the cold, and 0.18 eV at 300 K. The two states' parabolas cross 1.2 eV up, which is the classical barrier to capture without light. Any error in HSE06's gap passes into these energies. Stiff modes rule the phonons' mean energy, so the Huang–Rhys factor is a lower bound. This isn't the light of a transition within W's own d or f shells, which wasn't calculated. In our tests of an earlier version of this method in GaN, emission peaks were 0.15 to 0.9 eV too low, or 4 to 26% of its gap.", "Where W has a partly filled d or f shell, its levels are less sure, since r²SCAN misplaces such a shell.", "These numbers aren't settled, and are only for information. With the Fermi level at the valence-band top, the formation energy came out at 6.51 eV at a charge of +4.", "With the Fermi level at the valence-band top, the formation energy is 8.03 eV at a charge of −2. By these runs that charge is never stable, and in a larger cell the defect may not keep it.", "At a charge of +3, +2 and −1, where it isn't stable, the last carriers may be the band's own, which only so small a cell holds near the defect. The size correction reaches 1.5 eV in the first supercell, so the energy at a charge of +3 is less sure.", "The chemical potentials rest on energies at 0 K in r²SCAN, by our DFT code, of the elements, the host and any competing phases, each relaxed within its symmetry and searched for lower magnetic states in small cells. Those phases were picked from lists of known and predicted crystals by earlier calculations and learned potentials' estimates, so one may have been missed. Unmeasured cells that seem to be only the host with a little of the guest weren't counted."], "on HSE06": ["Our DFT code then relaxed the perfect cell and eight of the defect's structures in HSE06, on the same lattice. The perfect cell's atoms hardly moved. The valence-band top is the perfect cell's highest level, moved by HSE06's step from its k-point to the true top, and the gap of 1.1 eV is HSE06's by our DFT code.", "A charge of +2 isn't counted, since its last carriers may belong to the host, and stay near the defect only in so small a cell. But it may be a real state of the defect.", "At each structure's end our DFT code searched for a lower electronic state, with the net spin free. The atoms were held in that search, so it can miss a state that is lower only once they have moved. For the states that count it found none more than 0.03 eV lower.", "With r²SCAN, VASP also relaxed the states that are stable or nearly so in a larger supercell, of 128 atoms whose images lie 15.7 Å apart, and corrected them likewise. That changed their energies by +0.14 eV at +1 and +0.04 eV at 0. In that cell they and the perfect crystal were last relaxed with four k-points in place of one, which by itself changed their energies by up to 0.08 eV. HSE06 wasn't run in that cell, and its energies at those charges are given the same changes. Any other charge takes the change of the nearest one that was repeated.", "As the Fermi level rises through the gap, the defect's charge seems to go from +2 to +1, then 0. (+2/+1) isn't settled, and came out 0.01 eV above the valence-band top and 1.08 eV below the conduction-band bottom. (+1/0) lies 0.31 eV above the valence-band top and 0.78 eV below the conduction-band bottom. No negative state was found to be stable in the gap (though the crossing (0/−1) lies only 0.30 eV inside the conduction band).", "Counting from the valence-band top, the study from r²SCAN's energies, in the same gap, has (+1/0) at 0.33 eV.", "At a charge of +2, it has 4 Si at 2.41 to 2.52 Å and 6 Ge at 2.70 to 2.92 Å. At a charge of +1, with one unpaired electron and 39% of the atoms' spin on one W, it has 4 Si at 2.40 to 2.52 Å and 6 Ge at 2.79 to 2.85 Å. At a charge of 0, it has 4 Si at 2.41 to 2.48 Å and 6 Ge at 2.81 to 2.86 Å.", "The defect's own relaxation in HSE06 gained 0.01 eV at +4, 0.01 eV at +3, 0.01 eV at +2, 0.01 eV at +1, 0.00 eV at 0, 0.00 eV at −1 and 0.00 eV at −2.", "At a charge of +1 the defect can capture an electron from the conduction-band bottom, which frees 0.78 eV. The atoms then move, by 1.4 amu^½ Å in mass-weighted distance, and give 0.10 eV to phonons, so the emission peaks at 0.68 eV. By the forces that set off that motion, the phonons' mean energy is 31 meV, and so the Huang–Rhys factor is 3.2. That makes the band 0.13 eV wide at half its height in the cold, and 0.18 eV at 300 K. The two states' parabolas cross 1.2 eV up, which is the classical barrier to capture without light. Any error in HSE06's gap passes into these energies. Stiff modes rule the phonons' mean energy, so the Huang–Rhys factor is a lower bound. This isn't the light of a transition within W's own d or f shells, which wasn't calculated. This hybrid's light, as it's calculated here, wasn't checked against measurement.", "Where W has a partly filled d or f shell, its levels are less sure, since its starting structures and spins come from semilocal functionals, and a hybrid too can misplace such a shell. That near the valence-band top, and at so high a charge, (+2/+1) may not lie in the gap at all, given the error of the correction for the cell's size."], "on DD-RSH-CAM": ["Our DFT code then relaxed the perfect cell and eight of the defect's structures in DD-RSH-CAM, on the same lattice. The perfect cell's atoms hardly moved. The valence-band top is the perfect cell's highest level, moved by DD-RSH-CAM's step from its k-point to the true top, and the gap of 1.0 eV is DD-RSH-CAM's by our DFT code. DD-RSH-CAM's share of exact exchange falls from 100% at short range to 8% at long range, which is the inverse of the crystal's electronic permittivity, and is half way between at 0.4 Å.", "At each structure's end our DFT code searched for a lower electronic state, with the net spin free. The atoms were held in that search, so it can miss a state that is lower only once they have moved. For the states that count it found none more than 0.03 eV lower.", "With r²SCAN, VASP also relaxed the states that are stable or nearly so in a larger supercell, of 128 atoms whose images lie 15.7 Å apart, and corrected them likewise. That changed their energies by +0.14 eV at +1 and +0.04 eV at 0. In that cell they and the perfect crystal were last relaxed with four k-points in place of one, which by itself changed their energies by up to 0.08 eV. DD-RSH-CAM wasn't run in that cell, and its energies at those charges are given the same changes. Any other charge takes the change of the nearest one that was repeated.", "As the Fermi level rises through the gap, the defect's charge goes from +1 to 0. (+1/0) lies 0.27 eV above the valence-band top and 0.74 eV below the conduction-band bottom. No negative state was found to be stable in the gap (though the crossing (0/−1) lies only 0.27 eV inside the conduction band).", "Counting from the valence-band top, the study from r²SCAN's energies, in HSE06's gap of 1.1 eV, has (+1/0) at 0.33 eV. That puts (+1/0) 0.77 eV below HSE06's conduction-band bottom.", "At a charge of +1, with one unpaired electron and 38% of the atoms' spin on one W, it has 4 Si at 2.40 to 2.52 Å and 6 Ge at 2.79 to 2.85 Å. At a charge of 0, it has 4 Si at 2.41 to 2.49 Å and 6 Ge at 2.81 to 2.85 Å.", "The defect's own relaxation in DD-RSH-CAM gained 0.01 eV at +4, 0.00 eV at +3, 0.00 eV at +2, 0.00 eV at +1, 0.00 eV at 0, 0.00 eV at −1 and 0.01 eV at −2.", "At a charge of +1 the defect can capture an electron from the conduction-band bottom, which frees 0.74 eV. The atoms then move, by 1.4 amu^½ Å in mass-weighted distance, and give 0.09 eV to phonons, so the emission peaks at 0.65 eV. By the forces that set off that motion, the phonons' mean energy is 31 meV, and so the Huang–Rhys factor is 3.0. That makes the band 0.12 eV wide at half its height in the cold, and 0.17 eV at 300 K. The two states' parabolas cross 1.2 eV up, which is the classical barrier to capture without light. Any error in DD-RSH-CAM's gap passes into these energies. Stiff modes rule the phonons' mean energy, so the Huang–Rhys factor is a lower bound. This isn't the light of a transition within W's own d or f shells, which wasn't calculated. This hybrid's light, as it's calculated here, wasn't checked against measurement.", "Where W has a partly filled d or f shell, its levels are less sure, since its starting structures and spins come from semilocal functionals, and a hybrid too can misplace such a shell."]}, "run_times": ["HSE06 single point, with a search for lower states, in our DFT code, 2 runs (54 to 55 atoms): 10 to 12 s each on one H200.", "HSE06 relaxation, with a search for lower states, in our DFT code, 4 runs (54 to 55 atoms): 13 to 26 s each on one H200.", "HSE06 band edges of the host in our DFT code (2 atoms): 5 s on 16 vCPUs (AMD EPYC).", "HSE06 relaxation, with a search for lower states, in our DFT code, 5 runs (55 atoms): 258 to 456 s each on 8 vCPUs (AMD EPYC).", "DD-RSH-CAM single point, with a search for lower states, in our DFT code, 2 runs (54 to 55 atoms): 16 s each on one H200.", "DD-RSH-CAM relaxation, with a search for lower states, in our DFT code (54 atoms): 13 s on one H100.", "DD-RSH-CAM band edges of the host in our DFT code (2 atoms): 7 s on 16 vCPUs (AMD EPYC).", "DD-RSH-CAM relaxation, with a search for lower states, in our DFT code, 7 runs (55 atoms): 421 to 1,719 s each on 8 vCPUs (AMD EPYC).", "DD-RSH-CAM relaxation, with a search for lower states, in our DFT code (55 atoms): 33 s on one H200.", "HSE06 single point of a reference in our DFT code (1 atoms): 14 s on 8 vCPUs (AMD EPYC).", "r²SCAN single point, with a search for lower states, in our DFT code, 3 runs (54 to 55 atoms): 35 to 67 s each on 8 vCPUs (AMD EPYC).", "r²SCAN single point of a reference in our DFT code (1 atoms): 7 s on 8 vCPUs (AMD EPYC)."]}